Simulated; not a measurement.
{"material": "amorphous SiO₂/largely crystalline HfO₂ with an oxide layer of 75% Sn and 25% Sc", "family": "dipole layers between amorphous silica and largely crystalline hafnia", "design": {"dopant": "Sc", "codopant": "Sn", "share": 75}, "added_cations_1e14_per_cm2": {"Sc": 1.81, "Sn": 5.44}, "method": "Learned potentials made this structure. NEP89 quenched the two films, and PET-MAD relaxed them, and then, with every mass set to 25 u, melted the middle of the stack at 5000 K, held it at 3200 K for 4.5 ps, cooled it to 1400 K in 9 ps and then to 100 K, and relaxed it. r²SCAN at 500 eV (PAW, Γ point, dipole correction) then relaxed it for up to 12 steps, towards 0.12 eV/Å. Atoms tagged 0 stayed where the potentials put them, and those tagged 2 moved as one body. The undoped stacks' and crystalline oxides' values were calculated beforehand in the DFT code, with the same PAW files. A threshold shift is the vacuum step of a blank, which is the same stack with a layer of HfO₂, less this stack's.", "check_against_measurements": "This method missed its check: for six elements, differences between mean shifts were 0.32 V off, where 0.25 was allowed and predicting no change gives 0.44. That supports a large change's direction, and not its size. The other quantities are unchecked. Measured with Sc alone, in other stacks: −0.05 V for a whole film of its oxide, with fixed charge taken out (Adachi et al., ECS Transactions 11(4), 157, 2007). No measured shift was compared for Sn.", "limits": "There is no silicon channel, gate metal or fixed charge, and the layer was put at the interface by hand. The potentials have no explicit long-range electrostatics. PET-MAD's energies favour large dipoles more than r²SCAN's do, so it probably exaggerates differences between layers. The slab's free faces can set its gap. The melt's height is fixed by an assumed volume for each oxide, which the added thickness mostly repeats.", "note": "This is one small glass. Its step scatters from glass to glass by 0.6 to 1.2 V, depending on the layer, so only the mean of many is a prediction. A state's shares are as the DFT code divides it among the atoms, and another division would give other shares.", "zero_of_the_shifts": "The blank only adds HfO₂ to HfO₂, which should shift nothing, yet its vacuum step lies 0.26 ± 0.05 V from that of the stack with no layer, for an unknown cause. So the zero of these shifts is unsure by about that much, and those from the blank were mostly more negative than the measured ones. This layer's mean shift is negative from the blank and positive from the stack with no layer, so the calculation doesn't show which way it moves a threshold.", "threshold_shift_of_all_cells_V": {"mean": -0.063, "standard_error": 0.071, "cells": 120, "mean_from_the_stack_with_no_layer": 0.221}, "r2SCAN": {"vacuum_step_hafnia_less_silica_eV": -2.251, "slab_gap_eV": 1.571, "highest_filled_state_shares": {"Si": 0.04, "O": 0.96, "Hf": 0.0, "Sn": 0.01, "Sc": 0.0}, "lowest_empty_state_shares": {"Si": 0.0, "O": 0.53, "Hf": 0.03, "Sn": 0.43, "Sc": 0.01}, "threshold_shift_V": 0.984, "largest_force_left_eV_per_angstrom": 0.177, "dopants": {"Sc": {"effective_coordination_number": 4.42, "oxygen_bond_angstrom": 2.057, "share_of_its_oxygens_on_Si": 0.4, "share_of_its_oxygens_on_Hf": 0.4}, "Sn": {"effective_coordination_number": 4.62, "oxygen_bond_angstrom": 2.009, "share_of_its_oxygens_on_Si": 0.5, "share_of_its_oxygens_on_Hf": 0.46}}, "Si_O_Si_bridges": 38, "oxygens_on_one_Si": 20, "O_O_bonds": 0}, "structure_from_the_learned_potentials": {"cell_angstrom": [10.5, 10.5, 29.0], "elements": "Si O Si O O O O O O Si O O Si O O O Si O O O Si O O O Si O O O O O Si O Si Si Si Si Si Si O O O O O Si Si O O O Si O O Si O Si Si O O Si O Si O O O O Si O O O O O Si O O O O Hf O O O O Hf O O Hf O Hf Hf O O O O O Hf O Hf O Hf O Hf Hf Hf O Hf O Hf O Hf O Hf O O Hf O O Hf O Hf O O O O O O Hf Hf Hf Hf O O O O Hf O O O O O O O O O Hf O O Sn O Sc O O Sn Sn O O O Sn Sn Sc O O O O O Sn O O O O", "tags": "11010110011110111000000011111010111100011100100100101001100110111001000112222112122212121111211211121212221122211211221112111221122222221111221211111111111111111111111", "positions_angstrom": [[8.263, 1.762, 14.804], [9.626, 2.261, 14.012], [9.562, 9.841, 6.442], [8.197, 2.485, 16.21], [8.583, 8.67, 5.833], [0.626, 4.354, 14.846], [2.579, 2.641, 11.629], [3.155, 3.699, 7.997], [9.185, 4.072, 5.737], [6.173, 5.206, 10.866], [3.13, 10.203, 10.304], [3.819, 8.397, 12.269], [0.614, 7.55, 12.554], [2.905, 9.26, 7.729], [5.09, 8.841, 9.156], [7.836, 1.719, 10.259], [3.469, 9.0, 9.209], [1.441, 1.63, 7.432], [7.373, 2.01, 5.916], [2.531, 6.176, 7.446], [7.741, 3.559, 6.368], [5.068, 5.57, 7.726], [2.299, 7.861, 5.506], [6.284, 1.317, 8.188], [3.09, 1.901, 12.944], [1.046, 2.97, 9.657], [1.852, 6.514, 12.615], [6.172, 3.753, 10.032], [7.551, 8.435, 16.201], [8.574, 0.166, 7.458], [8.52, 6.135, 12.663], [7.752, 3.458, 8.023], [6.481, 8.056, 9.454], [6.956, 2.575, 9.158], [10.173, 3.833, 13.654], [0.611, 0.494, 16.758], [7.122, 0.737, 6.931], [2.515, 6.272, 5.829], [0.587, 4.054, 7.452], [2.675, 0.272, 12.865], [7.687, 4.189, 20.195], [3.465, 5.277, 9.869], [2.121, 0.061, 5.528], [1.067, 1.28, 5.863], [5.762, 1.135, 13.496], [4.037, 5.784, 5.352], [10.129, 0.573, 5.529], [2.746, 7.748, 9.895], [3.575, 5.255, 8.281], [0.416, 9.106, 6.953], [6.904, 5.075, 15.632], [7.108, 8.424, 6.532], [4.156, 3.276, 16.49], [5.492, 5.781, 6.166], [1.964, 9.177, 6.403], [9.819, 6.828, 11.902], [7.617, 5.35, 11.589], [1.657, 3.068, 8.168], [7.347, 8.009, 8.092], [1.006, 2.64, 11.216], [0.102, 8.246, 13.964], [6.373, 9.893, 6.373], [6.12, 6.561, 9.938], [8.947, 10.087, 12.84], [2.803, 9.531, 11.751], [0.985, 2.749, 5.154], [1.237, 5.369, 5.281], [0.285, 3.765, 12.159], [6.233, 7.219, 5.9], [6.572, 4.59, 5.84], [0.334, 4.105, 5.851], [0.1, 10.439, 15.346], [3.346, 5.58, 15.555], [2.483, 8.096, 22.025], [0.72, 3.163, 23.84], [4.232, 6.982, 22.312], [5.978, 5.576, 21.826], [0.749, 4.167, 20.098], [4.159, 4.22, 19.523], [7.736, 0.356, 23.777], [6.158, 0.113, 19.738], [4.228, 3.167, 23.839], [0.727, 0.354, 23.783], [4.226, 1.732, 22.314], [7.053, 2.079, 13.786], [0.732, 6.98, 22.319], [9.347, 5.143, 19.773], [7.724, 3.166, 23.836], [0.656, 1.459, 20.208], [1.134, 2.057, 16.581], [2.646, 7.012, 18.176], [7.923, 0.172, 15.253], [9.475, 4.315, 23.414], [2.361, 2.386, 14.27], [6.049, 5.185, 19.772], [2.471, 0.319, 21.829], [9.433, 10.476, 19.737], [1.201, 8.996, 11.9], [6.162, 10.012, 16.312], [2.474, 4.314, 23.414], [2.461, 0.254, 19.73], [5.976, 2.847, 22.019], [2.207, 3.657, 15.804], [4.225, 5.606, 23.78], [0.722, 1.729, 22.312], [4.238, 8.415, 23.84], [7.769, 7.802, 18.372], [8.71, 6.009, 17.918], [5.977, 4.316, 23.408], [7.732, 8.415, 23.838], [5.983, 8.099, 22.017], [4.445, 7.889, 18.582], [0.624, 6.68, 19.864], [9.475, 5.575, 21.833], [2.366, 5.33, 19.605], [8.999, 4.935, 13.659], [9.485, 9.568, 23.409], [9.486, 8.097, 22.025], [4.237, 6.678, 20.202], [4.048, 9.498, 19.661], [7.77, 1.294, 20.102], [0.737, 8.412, 23.846], [5.859, 6.459, 18.089], [4.568, 2.562, 18.332], [0.697, 2.742, 18.58], [7.728, 1.731, 22.308], [5.985, 9.564, 23.409], [7.681, 6.715, 20.142], [4.51, 1.464, 20.171], [5.98, 0.323, 21.826], [7.723, 5.608, 23.786], [7.732, 6.982, 22.313], [4.229, 0.356, 23.782], [2.473, 2.843, 22.028], [9.481, 0.322, 21.822], [2.468, 5.571, 21.83], [4.654, 2.178, 13.019], [1.862, 4.354, 17.818], [1.693, 10.001, 17.574], [6.105, 9.053, 18.202], [0.726, 5.604, 23.79], [2.484, 9.565, 23.414], [9.476, 8.822, 18.271], [9.474, 2.85, 22.02], [2.628, 7.322, 16.007], [10.033, 0.889, 17.975], [0.389, 0.139, 13.219], [0.872, 9.443, 19.961], [9.463, 3.668, 18.277], [3.465, 6.566, 11.375], [8.715, 8.777, 14.534], [0.335, 1.231, 11.618], [7.812, 7.317, 13.531], [7.759, 9.306, 19.936], [8.036, 4.257, 17.003], [7.736, 0.058, 11.301], [5.226, 5.055, 16.431], [4.236, 8.407, 16.485], [6.078, 0.107, 12.309], [5.011, 5.454, 11.991], [5.793, 0.951, 17.786], [5.234, 0.307, 14.8], [0.824, 8.142, 18.405], [0.768, 7.56, 16.454], [6.229, 3.908, 18.022], [2.658, 1.874, 18.571], [7.446, 8.829, 10.498]]}, "structure_after_r2SCAN": {"cell_angstrom": [10.5, 10.5, 29.0], "elements": "Si O Si O O O O O O Si O O Si O O O Si O O O Si O O O Si O O O O O Si O Si Si Si Si Si Si O O O O O Si Si O O O Si O O Si O Si Si O O Si O Si O O O O Si O O O O O Si O O O O Hf O O O O Hf O O Hf O Hf Hf O O O O O Hf O Hf O Hf O Hf Hf Hf O Hf O Hf O Hf O Hf O O Hf O O Hf O Hf O O O O O O Hf Hf Hf Hf O O O O Hf O O O O O O O O O Hf O O Sn O Sc O O Sn Sn O O O Sn Sn Sc O O O O O Sn O O O O", "tags": "11010110011110111000000011111010111100011100100100101001100110111001000112222112122212121111211211121212221122211211221112111221122222221111221211111111111111111111111", "positions_angstrom": [[8.584, 1.77, 14.738], [9.935, 2.238, 13.913], [9.562, 9.841, 6.442], [8.627, 2.44, 16.171], [8.583, 8.67, 5.833], [0.921, 4.272, 14.884], [2.879, 2.503, 11.376], [3.155, 3.699, 7.997], [9.185, 4.072, 5.737], [6.301, 5.148, 10.856], [3.26, 10.174, 10.312], [4.027, 8.367, 12.29], [0.791, 7.49, 12.579], [2.905, 9.26, 7.729], [5.113, 8.773, 9.116], [7.879, 1.678, 10.238], [3.504, 8.974, 9.193], [1.441, 1.63, 7.432], [7.373, 2.01, 5.916], [2.531, 6.176, 7.446], [7.741, 3.559, 6.368], [5.068, 5.57, 7.726], [2.299, 7.861, 5.506], [6.284, 1.317, 8.188], [3.485, 1.875, 12.709], [1.069, 3.022, 9.65], [2.06, 6.493, 12.681], [6.208, 3.705, 10.035], [7.895, 8.406, 16.019], [8.574, 0.166, 7.458], [8.75, 6.038, 12.505], [7.752, 3.458, 8.023], [6.503, 8.015, 9.448], [6.98, 2.546, 9.146], [10.52, 3.814, 13.625], [1.294, 0.548, 16.581], [7.122, 0.737, 6.931], [2.515, 6.272, 5.829], [0.587, 4.054, 7.452], [2.914, 0.291, 12.833], [8.312, 4.235, 20.022], [3.485, 5.274, 9.875], [2.121, 0.061, 5.528], [1.067, 1.28, 5.863], [6.11, 1.118, 13.506], [4.037, 5.784, 5.352], [10.129, 0.573, 5.529], [2.805, 7.747, 9.958], [3.575, 5.255, 8.281], [0.416, 9.106, 6.953], [7.491, 5.091, 15.509], [7.108, 8.424, 6.532], [4.686, 3.375, 16.367], [5.492, 5.781, 6.166], [1.964, 9.177, 6.403], [10.048, 6.79, 11.792], [7.804, 5.238, 11.476], [1.657, 3.068, 8.168], [7.347, 8.009, 8.092], [1.272, 2.61, 11.164], [0.17, 8.059, 13.986], [6.373, 9.893, 6.373], [6.178, 6.524, 9.961], [9.274, 9.947, 12.62], [2.996, 9.494, 11.767], [0.985, 2.749, 5.154], [1.237, 5.369, 5.281], [0.746, 3.752, 12.195], [6.233, 7.219, 5.9], [6.572, 4.59, 5.84], [0.334, 4.105, 5.851], [0.794, 10.516, 15.179], [3.915, 5.665, 15.368], [3.114, 8.127, 21.86], [1.351, 3.193, 23.675], [4.863, 7.013, 22.146], [6.609, 5.606, 21.661], [1.371, 4.195, 19.947], [4.754, 4.266, 19.377], [8.367, 0.386, 23.612], [6.777, 0.17, 19.583], [4.859, 3.197, 23.673], [1.358, 0.384, 23.617], [4.857, 1.762, 22.148], [7.323, 2.166, 13.801], [1.363, 7.01, 22.153], [9.963, 5.185, 19.601], [8.355, 3.196, 23.671], [1.261, 1.49, 20.05], [1.835, 2.104, 16.424], [3.258, 7.062, 17.986], [8.29, 0.155, 15.081], [10.106, 4.346, 23.248], [3.021, 2.653, 14.022], [6.659, 5.224, 19.605], [3.102, 0.35, 21.663], [10.053, 10.513, 19.557], [1.414, 8.96, 12.008], [6.503, 9.989, 16.207], [3.105, 4.345, 23.248], [3.058, 0.274, 19.572], [6.607, 2.878, 21.853], [2.741, 3.775, 15.606], [4.856, 5.637, 23.614], [1.353, 1.76, 22.146], [4.87, 8.445, 23.675], [8.355, 7.844, 18.176], [9.28, 6.036, 17.746], [6.608, 4.347, 23.242], [8.363, 8.446, 23.672], [6.614, 8.13, 21.851], [5.03, 7.924, 18.466], [1.23, 6.716, 19.66], [10.106, 5.606, 21.667], [2.96, 5.356, 19.424], [9.333, 4.895, 13.513], [10.116, 9.598, 23.244], [10.117, 8.127, 21.859], [4.873, 6.715, 20.052], [4.628, 9.525, 19.54], [8.397, 1.335, 19.93], [1.368, 8.442, 23.68], [6.43, 6.498, 17.918], [5.147, 2.612, 18.164], [1.323, 2.777, 18.417], [8.358, 1.762, 22.142], [6.616, 9.595, 23.243], [8.292, 6.762, 19.961], [5.14, 1.516, 20.02], [6.611, 0.353, 21.661], [8.354, 5.638, 23.62], [8.363, 7.013, 22.147], [4.86, 0.386, 23.616], [3.104, 2.874, 21.863], [10.112, 0.352, 21.656], [3.1, 5.602, 21.665], [5.075, 1.919, 12.578], [2.458, 4.417, 17.661], [2.352, 10.031, 17.411], [6.68, 9.088, 18.116], [1.357, 5.635, 23.625], [3.115, 9.595, 23.248], [10.069, 8.852, 18.05], [10.105, 2.88, 21.854], [3.245, 7.428, 15.804], [10.711, 0.929, 17.8], [0.64, 0.156, 13.154], [1.464, 9.46, 19.78], [10.098, 3.718, 18.093], [3.621, 6.54, 11.376], [8.794, 8.685, 14.226], [0.557, 1.233, 11.553], [7.92, 7.193, 13.3], [8.39, 9.348, 19.752], [8.625, 4.264, 16.863], [7.943, -0.008, 11.221], [5.798, 5.113, 16.282], [4.858, 8.501, 16.335], [6.615, -0.147, 12.643], [5.147, 5.388, 11.99], [6.317, 0.97, 17.65], [5.489, 0.51, 14.877], [1.419, 8.184, 18.198], [1.392, 7.606, 16.256], [6.813, 3.944, 17.889], [3.259, 1.902, 18.447], [7.465, 8.788, 10.489]]}, "run_times": ["melt and quench of 2 cells with the learned potential PET-MAD, 64 runs (167 atoms): 2,119 to 5,516 s each on 4 vCPUs (AMD EPYC, Intel Xeon).", "r²SCAN relaxation, 127 runs (167 atoms): 116 to 1,240 s each on 16 vCPUs (AMD EPYC, Intel Xeon).", "HSE06 single point, 4 runs (167 atoms): 439 to 842 s each on 16 vCPUs (AMD EPYC, Intel Xeon)."]}